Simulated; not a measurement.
{"formula": "C3H8Cl5N2NaO2Os", "space_group": "P-1", "property": "surface energy and band edges", "of": {"face": "(0 0 1)", "termination": "H, with C at 1.07 Å, H at 1.48 Å, half a plane of C at 1.80 Å, half a plane of H at 1.89 Å, half a plane of C at 2.01 Å, N at 3.09 Å, N at 3.25 Å and H at 3.88 Å beneath it as cut"}, "method": {"name": "r²SCAN+rVV10 on a slab, with HSE06 for the band edges that are marked so", "program": "dft", "known_error": "Magnets with a gap are untested, and on ten faces of other crystals ionisation energies were on average 0.8 eV too low in r²SCAN and 0.4 eV off in HSE06, and up to 1.7 and 1.1 too low."}, "notes": ["The slab was started in the crystal's magnetic order, and no other was tried at the face.", "Layers, chains or molecules can stay where the learned potential left them, with forces under the limit, so the outer atoms' moves are unsure.", "The moments are sizes, for each element's outermost atoms, however deep those lie. Each is within a sphere whose radius is about 0.4 of its atom's shortest bond, so a change in that bond at the face changes the value by that alone.", "The cut isn't flat, but goes round some atoms.", "The cut breaks no bond between nearest neighbours.", "The slab's atoms weren't shaken in DFT, so any distortion that orders the orbitals at the face may have been missed. In our tests with a U on six faces whose ions have a choice of orbitals, shaking lowered two surface energies, by 12 and 23%.", "The slab is bare and stoichiometric. A learned potential (PET-OMat) chose its cut and starting positions, from which r²SCAN+rVV10 relaxed it, with its middle held. A reconstruction may have been missed.", "The values leave out spin–orbit coupling.", "The remaining notes are on the crystal's structure and ground state.", "Without a U, the gap in r²SCAN+rVV10 of a compound with moments on an open d shell can be several times too narrow.", "The magnetic orders were compared without spin–orbit coupling, which is strong on Os, and can change which is lowest.", "r²SCAN+rVV10 can choose the wrong magnetic order, or give one to a crystal that really has none."], "structure": {"cell": {"a": 6.468, "b": 6.711, "c": 13.463, "alpha": 95.71, "beta": 91.5, "gamma": 95.03}, "sites": [["Na", "2i", 0.248, 0.4515, 0.0217], ["Os", "2i", 0.2586, 0.1953, 0.2649], ["C", "2i", 0.059, 0.2461, 0.5622], ["C", "2i", 0.1211, 0.7299, 0.4922], ["C", "2i", 0.2088, 0.2186, 0.4916], ["O", "2i", 0.0826, 0.7386, 0.9973], ["O", "2i", 0.4584, 0.3516, 0.8912], ["N", "2i", 0.0762, 0.7459, 0.5887], ["N", "2i", 0.1256, 0.2246, 0.3993], ["H", "2i", 0.0764, 0.248, 0.642], ["H", "2i", 0.0988, 0.8419, 0.0536], ["H", "2i", 0.1171, 0.8066, 0.9389], ["H", "2i", 0.1709, 0.7285, 0.6482], ["H", "2i", 0.274, 0.6998, 0.4682], ["H", "2i", 0.3697, 0.1928, 0.5009], ["H", "2i", 0.4489, 0.3974, 0.8252], ["H", "2i", 0.4768, 0.2095, 0.8786], ["Cl", "2i", 0.0272, 0.0225, 0.7985], ["Cl", "2i", 0.0863, 0.4639, 0.2167], ["Cl", "2i", 0.4195, 0.1438, 0.1088], ["Cl", "2i", 0.4344, 0.9375, 0.3171], ["Cl", "2i", 0.4677, 0.5673, 0.6751]], "relaxed_in": "r²SCAN+rVV10", "starting_structure": "a measured one from the Crystallography Open Database", "slab": {"atoms": 176, "thickness_A": 26.8, "surface_cell": {"a": 9.72, "b": 8.9, "gamma": 87.9}}}, "values": {"surface_energy_J_per_m2": 0.25, "ionisation_energy_eV": 4.22, "electron_affinity_eV": 3.59, "ionisation_energy_hse06_eV": 4.94, "electron_affinity_hse06_eV": 3.18, "gap_at_face_eV": 0.63, "tensile_surface_stress_averaged_over_directions_N_per_m": 0.0, "outer_atoms_move_out_from_slab_middle_A": {"H": -0.01}, "moment_within_spheres_of_topmost_atoms_μB": {"Os": 0.96}, "their_moment_within_spheres_in_the_crystal_μB": {"Os": 0.94}}, "ground_state": {"method": "r²SCAN+rVV10", "program": "dft", "energy_above_hull_meV_per_atom": 174, "magnetic_order": "antiferromagnetic"}, "run_times": {"this_property": ["The learned potential PET-OMat, first guess at the structure, which DFT may not use (88 atoms): 35 s on 4 vCPUs (AMD EPYC).", "The learned potential PET-OMat, screening and relaxations of candidate slabs, 5 runs: from 10 s (at most 96 atoms) to 29 min (at most 200 atoms, 6 faces) on 16 vCPUs (AMD EPYC), summing to 54 min.", "r²SCAN+rVV10 relaxation in a fixed cell, 7 runs (spin-polarised, cell with vacuum): from 3.8 min (88 atoms, 9 k-points, 18 steps) to 12 min (176 atoms, 4 k-points, 17 steps) on 16 vCPUs (AMD EPYC), summing to 52 min.", "r²SCAN+rVV10 relaxation in a fixed cell, 2 runs (264 atoms, spin-polarised, cell with vacuum): 9.0 min (4 k-points, 7 steps) and 20 min (9 k-points, 8 steps) on 32 vCPUs (Intel Xeon).", "r²SCAN+rVV10 single point, 15 runs (spin-polarised): from 51 s (88 atoms, 4 k-points, cell with vacuum) to 8.6 min (264 atoms, 9 k-points, cell with vacuum) on 16 vCPUs, summing to 52 min.", "r²SCAN+rVV10 single point (264 atoms, 25 k-points, spin-polarised, cell with vacuum): 15 min on 32 vCPUs (Intel Xeon).", "r²SCAN+rVV10 single point with band energies, 5 runs (spin-polarised): from 21 s (88 atoms, 8 k-points, bands at 1 k-point) to 14 min (264 atoms, 9 k-points, bands at 14 k-points, cell with vacuum) on 16 vCPUs (AMD EPYC), summing to 32 min.", "r²SCAN+rVV10 single point with band energies (264 atoms, 25 k-points, bands at 14 k-points, spin-polarised, cell with vacuum): 20 min on 32 vCPUs (Intel Xeon).", "HSE06 single point with band energies (88 atoms, 4 k-points, bands at 5 k-points, spin-polarised): 5.5 min on 32 vCPUs (Intel Xeon).", "HSE06 single point, 4 runs (spin-polarised, cell with vacuum): from 4.2 min (88 atoms, 4 k-points) to 35 min (176 atoms, 4 k-points) on 16 vCPUs (AMD EPYC), summing to 70 min.", "Together these used 106 vCPU-hours.", "These runs were for 4 cuts of its faces together."]}}